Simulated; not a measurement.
{"fragment": "Ir(CO)2", "formula": "IrC2O2", "face": "IrSi(011)", "about": "Part of a network of reactions for the thermal atomic layer deposition of IrSi on itself. The slab was cut from the crystal at rev-vdW-DF2's lattice (a = 5.556, b = 3.295, c = 6.265 Å), and is 7.4 Å thick, with its lowest 50% of atoms held and Si outermost. In rev-vdW-DF2 it had the lowest surface energy, by only 1 to 3%, of 38 endings of 9 low-index faces that aren't polar, each in its smallest cell, at chemical potentials midway between those of the film's equilibria with its two neighbouring solids. In rev-vdW-DF2's tests of this slab with Cl, CO and an adatom, a finer k-mesh than the energies' moved an energy of adsorption by up to 0.03 eV (1.6%), and more held layers by 0.07 eV (4.1%), where the percentages are of those energies' mean size.", "method": "Plane-wave PAW DFT. rev-vdW-DF2 made the structures and vibrations, from starts that learned potentials proposed, and r²SCAN+rVV10, optB88-vdW and RPBE are single points on those structures. optB88-vdW is close kin to rev-vdW-DF2, so their agreement shows little, and RPBE has no dispersion, so it binds large fragments too weakly. A star marks what is adsorbed. Each fragment is alone in its cell on a clean face, where a film that grows is crowded and rough. Energies are electronic, with no zero-point energy unless they say so. The slab is Ir48Si48, with its lowest 48 atoms held, in a cell of 1.57 nm² by 25 Å, with a dipole correction. Its k-mesh is 2×2 shifted for structures and 2×2 shifted for energies, which are extrapolated from a Gaussian smearing of 0.2 eV. Each energy had a search for lower electronic states. rev-vdW-DF2's also tested for a magnet, and the other methods have spin only where it found one. Free molecules and solids were relaxed in rev-vdW-DF2 too, in cells and meshes of their own, and each method has one cutoff for them and the slab. Atoms count as bonded within 1.22 times the sum of their covalent radii plus 0.1 Å, and hollows of different stacking aren't told apart. Wavenumbers are with the slab held still, so by the reduced mass the stretch of a bond to one of its atoms is too low, by up to about half where that atom is much the lighter.", "search": "The learned potential PET-MAD relaxed 112 starts, which were made by docking it at random sites. It then tried 96 changes to the lowest. Another learned potential relaxed 144 more starts. DFT relaxed 5 of the proposed structures.", "known_errors": ["Against 9 binding energies of H, O and small molecules on Ru, Rh and Ir, derived from measurements, the mean absolute error was 0.33 eV (29% of the mean size) in rev-vdW-DF2, 0.49 (43%) in r²SCAN+rVV10, 0.33 (29%) in optB88-vdW and 0.29 (25%) in RPBE. In rev-vdW-DF2, all of them were too strong. RPBE's error is mostly that of NH₃ and two alkanes, which it binds too weakly or not at all. In rev-vdW-DF2, 7 differences between them of over 0.2 eV (0.61 on average) were 25% off, and 100% had the right sign. So rev-vdW-DF2 missed our pass mark (0.2 eV and 25%, with differences under 50% off and 85% right in sign). Trends between faces are barely tested. No measured case had a halogen, a precursor or a large ligand, or was on Mo or a compound.", "In all 26 whole reactions that were checked against tabulated enthalpies (of metal halides, carbonyls and RuO₄), all four methods put the way from the gaseous precursor to the film too far uphill, by a mean 1.6 to 1.9 eV a molecule (47% to 57% of the mean size). Their spread doesn't show this error, and how it's shared among the steps is unknown.", "A random 75 early fragments were searched again, about three times as hard and from another seed. In rev-vdW-DF2 that found a state over 0.1 eV lower (3% of a mean formation energy) in 6 of them, by at most 0.8 eV. The larger ones among them had had about 50 to 65 starts on PET-MAD, where later ones have 112."], "formation_energy_eV": {"reaction": "Ir(solid) + 2 CH4(g) + 2 H2O(g) → Ir(CO)2* + 6 H2(g)", "rev-vdW-DF2": 2.2, "r²SCAN+rVV10": 2.47, "optB88-vdW": 2.04, "RPBE": 2.71, "range": "0.67 eV, 28% of their mean size (0.43 eV without RPBE)", "signs": "agree"}, "in_rev-vdW-DF2": {"bonded": "Ir to 4 Ir and 2 Si", "bonds_to_the_slab_Å": {"Ir1–Si(s)": [2.33, 2.64], "Ir1–Ir(s)": [2.79, 2.82, 2.93, 2.95]}, "own_bonds_Å": {"Ir1–C2": 1.89, "C2–O3": 1.16, "Ir1–C4": 1.88, "C4–O5": 1.16}, "bader_charge_e": -0.41, "bader_charges_e": {"Ir1": -0.11, "C2": 0.95, "O3": -1.1, "C4": 0.95, "O5": -1.1}, "work_function_eV": {"clean": 4.95, "with_it": 5.08}, "d_band_centre_of_the_bonded_atoms_when_clean_eV": -2.11, "largest_move_of_a_slab_atom_Å": 0.27, "wavenumbers_cm-1": "45 53 60 84 99 117 138 397 415 465 484 498 504 1982 2015", "poses_and_their_eV_above_it_on_the_structures_mesh": [["Ir to 4 Ir and 2 Si", 0.0], ["Ir to 2 Ir and 2 Si", 0.26], ["Ir to 4 Ir and 2 Si; C to 1 Ir and 1 Si; O to 1 Si", 0.36]], "structure_Å": "Ir1 0.00 0.00 1.02; C2 0.97 1.14 2.17; O3 1.50 1.84 2.92; C4 -0.65 -1.23 2.29; O5 -1.04 -1.97 3.08; Si(s) 0.09 -0.07 -1.62; Ir(s) 0.77 -2.26 -0.71; Ir(s) 0.23 2.25 -0.84; Ir(s) 2.34 0.35 -0.51; Ir(s) -1.84 -1.25 -0.65; Si(s) -1.82 1.19 0.18"}, "run_times": ["a search for a fragment's poses with the learned potential PET-MAD (101 atoms): 827 s on 16 vCPUs (Intel Xeon).", "relaxations with a learned potential, and not DFT (101 atoms): 25 s on one shared H100.", "rev-vdW-DF2 relaxation of a slab, 6 runs (96 to 101 atoms): 55 to 710 s each on 16 vCPUs (AMD EPYC, Intel Xeon).", "rev-vdW-DF2 single point on a slab, with a search for lower electronic states, 3 runs (96 to 101 atoms): 29 to 1,051 s each on 16 vCPUs (AMD EPYC, Intel Xeon).", "r²SCAN+rVV10 single point on a slab, with a search for lower electronic states, 2 runs (96 to 101 atoms): 116 to 171 s each on 16 vCPUs (AMD EPYC).", "optB88-vdW single point on a slab, with a search for lower electronic states, 2 runs (96 to 101 atoms): 31 to 41 s each on 16 vCPUs (AMD EPYC).", "RPBE single point on a slab, with a search for lower electronic states, 2 runs (96 to 101 atoms): 21 to 26 s each on 16 vCPUs (AMD EPYC).", "rev-vdW-DF2 force constants of an adsorbate by finite differences in the DFT code (101 atoms): 959 s on 16 vCPUs (Intel Xeon)."]}